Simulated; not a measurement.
{"formula": "K4MgCl6", "space_group": "R-3c", "property": "effective masses", "method": {"name": "r²SCAN+rVV10 without spin–orbit coupling or phonons, as the bare bands' conductivity masses, averaged over each edge's carriers at 300 K", "program": "The DFT code and BoltzTraP2 26.3.1", "known_error": "We have no test on bands as narrow as its holes', whose masses depend strongly on the functional, and whose real carriers often hop as small polarons, while in our tests the electrons' masses of 12 semiconductors were 8% off HSE06's."}, "notes": ["A carrier's mass is the harmonic mean over directions.", "The distance to the next band is the least at one k-point, among the states within 0.1 eV of the edge.", "Coordinates of k are in the reciprocal axes of the conventional cell.", "The remaining notes are on the crystal's structure and ground state.", "The gap of a halide in r²SCAN+rVV10 is typically 25 to 35% too narrow, by our tests."], "values": {"electron_mass_mₑ": 0.45, "electron_masses_by_direction_mₑ": {"in the ab plane": 0.46, "along c": 0.43}, "electron_density_of_states_mass_mₑ": 0.44, "effective_density_of_conduction_states_at_300_K_per_cm3": 7.3e+18, "conduction_bottom_at": "Γ", "distance_to_the_next_conduction_band_eV": 1.16, "hole_mass_mₑ": 17, "hole_masses_by_direction_mₑ": {"in the ab plane": 14, "along c": 30}, "hole_density_of_states_mass_mₑ": 23, "effective_density_of_valence_states_at_300_K_per_cm3": 2.8e+21, "valence_top_at": "near k = (0.06, 0.56, 0.33)", "distance_to_the_next_valence_band_eV": 0.0}, "structure": {"cell": {"a": 11.839, "c": 14.731}, "sites": [["K", "6a", 0, 0, 0.25], ["K", "18e", 0.3735, 0, 0.25], ["Mg", "6b", 0, 0, 0], ["Cl", "36f", 0.0293, 0.187, 0.4009]], "relaxed_in": "r²SCAN+rVV10", "starting_structure": "a calculated one from the Alexandria database"}, "ground_state": {"method": "r²SCAN+rVV10", "program": "dft", "energy_above_hull_meV_per_atom": 0, "magnetic_order": "none"}, "run_times": {"this_property": ["r²SCAN+rVV10 single point with band energies, 5 runs (22 atoms, 3×3×3 k-mesh): from 5 s (bands at 16 k-points) to 42 s (bands at 320 k-points) on 16 vCPUs, summing to 1.9 min.", "r²SCAN+rVV10 single point with band energies, 2 runs (22 atoms, 3×3×3 k-mesh): 13 s (bands at 1 k-point) and 21 s (bands at 3 k-points) on 4 vCPUs (Intel Xeon).", "BoltzTraP2, band interpolation and Boltzmann transport (22 atoms, 14 bands, 365 irreducible k-points): 8 s on 4 vCPUs (AMD EPYC).", "Together these used 33 vCPU-minutes."]}}